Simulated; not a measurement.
{"formula": "Ba2Ag3GaGe4", "space_group": "P-4m2", "property": "relaxed structure and formation energy", "method": {"name": "r²SCAN", "program": "dft", "known_error": "On alloys and other crystals with few anions or none in our tests, it missed measured formation enthalpies by 0.05 eV per atom and volumes by 1.5% on average. Its competing phases and elements may have used any of our builds. Put on one zero, their energies agreed within 0.13 meV per atom in nine of ten, but about one magnetic run in fifty ended in another state."}, "notes": ["A learned potential took the relaxation's first steps, and DFT finished it. No distortion of lower symmetry was looked for, except any that an order of spins or orbitals brings, so the crystal may be unstable against one.", "The hull is built from a list of measured and predicted phases of these elements, in the same method. Most of those were relaxed by a learned potential and then loosely by DFT, which in a few left the potential's cell as it was.", "In our tests the cohesive energies of 22 transition metals missed by 0.4 eV per atom on average, and a compound carries its elements' errors in proportion.", "The states at the Fermi level are averaged over about 0.1 eV.", "A label such as Ag1 counts that element's sites, in the structure's order.", "The formation energy is relative to bcc Ba, fcc Ag, α-Ga and diamond Ge.", "Our list of phases has no other structure of this formula, so none was compared."], "structure": {"cell": {"a": 4.556, "c": 11.07}, "sites": [["Ba", "2g", 0, 0.5, 0.2486], ["Ag", "1a", 0, 0, 0], ["Ag", "2g", 0, 0.5, 0.6281], ["Ga", "1b", 0.5, 0.5, 0], ["Ge", "1c", 0.5, 0.5, 0.5], ["Ge", "1d", 0, 0, 0.5], ["Ge", "2g", 0, 0.5, 0.8693]], "relaxed_in": "r²SCAN", "before_relaxation": {"source": "a calculated one from the Alexandria database", "space_group": "P-4m2", "cell": {"a": 4.598, "c": 11.187}, "sites": [["Ba", "2g", 0, 0.5, 0.2484], ["Ag", "1a", 0, 0, 0], ["Ag", "2g", 0, 0.5, 0.6289], ["Ga", "1b", 0.5, 0.5, 0], ["Ge", "1c", 0.5, 0.5, 0.5], ["Ge", "1d", 0, 0, 0.5], ["Ge", "2g", 0, 0.5, 0.8691]]}}, "values": {"formation_energy_eV_per_atom": -0.336, "energy_above_hull_meV_per_atom": 71, "cohesive_energy_eV_per_atom": 3.44, "band_gap_eV": 0.0, "states_at_fermi_level_per_eV_per_atom": 0.42, "unenhanced_sommerfeld_coefficient_mJ_per_K2_per_mol_of_atoms": 0.99, "density_g_per_cm3": 6.93, "volume_Å3_per_atom": 22.98, "magnetic_order": "none", "dimensions_of_bonding": 3, "is_polar": false, "nearest_neighbours_Å": {"Ag–Ge": 2.67, "Ga–Ge": 2.7, "Ba–Ge": 3.48}, "neighbours": {"Ba": "8 Ge (4 at 3.48 and 4 at 3.60 Å), 6 Ag (4 at 3.50 and 2 at 3.57 Å) and 2 Ga at 3.57 Å [1 more Ge at 4.20 Å]", "Ag1": "4 Ge at 2.70 Å, 4 Ga at 3.22 Å and 4 Ba at 3.57 Å", "Ag2": "5 Ge (1 at 2.67 and 4 at 2.68 Å) and 4 Ba at 3.50 Å", "Ga": "4 Ge at 2.70 Å, 4 Ag at 3.22 Å and 4 Ba at 3.57 Å", "Ge1 and Ge2": "4 Ag at 2.68 Å, 4 Ge at 3.22 Å and 4 Ba at 3.60 Å", "Ge3": "3 Ag (1 at 2.67 and 2 at 2.70 Å), 2 Ga at 2.70 Å and 4 Ba at 3.48 Å"}, "lowest_mixture_of_other_formulas": [{"formula": "BaGe2", "space_group": "Pnma", "share_of_atoms": 0.45, "formation_energy_eV_per_atom": -0.631, "structure_is_from": "the Materials Project"}, {"formula": "Ag", "share_of_atoms": 0.3}, {"formula": "BaGa2Ge2", "space_group": "Pnma", "share_of_atoms": 0.25, "formation_energy_eV_per_atom": -0.49, "structure_is_by_analogy": true}], "energy_above_that_mixture_meV_per_atom": 71}, "notes_on_the_results": {"notes": ["No lower state came from starting with parallel or opposed spins."]}, "run_times": {"relaxation_and_ground_state": ["The learned potential PET-MAD, first guess at the structure, which DFT may not use (10 atoms): 18 s on 4 vCPUs (AMD EPYC).", "r²SCAN single point, 10 runs (10 atoms): from 19 s (36 k-points, spin-polarised) to 59 s (144 k-points, spin-polarised, light settings) on 4 vCPUs (Intel Xeon), summing to 6.2 min.", "r²SCAN single point, 2 runs (20 atoms, 72 k-points, spin-polarised, light settings): 14 to 30 s each on 16 vCPUs.", "r²SCAN relaxation (10 atoms, 192 k-points, 4 steps): 7 s on 16 vCPUs (AMD EPYC).", "r²SCAN single point with band energies (10 atoms, 196 k-points, bands at 121 k-points): 38 s on 16 vCPUs (Intel Xeon).", "Together these used 50 vCPU-minutes."]}}